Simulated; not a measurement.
{"material": "amorphous Ba₀.₆La₀.₄O₁.₂ on InGaAs₂", "family": "amorphous insulators on silicon, germanium and other cubic channels", "design": {"channel": "InGaAs2", "host": "Ba", "guest": "La", "share": 0.4, "nitrogen": 0}, "what": "one periodic stack of amorphous Ba₀.₆La₀.₄O₁.₂ and InGaAs₂(001), with two interfaces", "formula": "Ba33Ga24In24La22As40O78", "method": "A stack is periodic, with two abrupt interfaces on InGaAs₂(001), and has no native oxide, interlayer, hydrogen or fixed charge. Both of the channel's faces end in Ga and In. The insulator has just enough extra anions to take the electrons of the faces' cut bonds. The channel is an unstrained, ordered cell of eight atoms, and not a random alloy. The insulator was melted and quenched between the faces by the learned potential PET-MAD, with every mass set to 25 u, under restraints that keep the channel whole, its back bonds free of anions, the anions apart and the film unpolarised. Then r²SCAN relaxed it for up to about eight steps at one k-point, with the channel's inner planes held, and lined up the two sides by the potentials at their atoms. The insulator's edges are medians over 6 cells of the glass alone, which PET-MAD quenched and r²SCAN relaxed. They are from PBE0 with 1/ε∞ of exact exchange, in one snapshot of PET-MAD's zero-point and 300 K vibrations. The channel's edges are HSE06's at r²SCAN's lattice, with the valence edge raised as spin–orbit coupling raises r²SCAN's. The code is our DFT code, but for the channel's lattice and spin–orbit shift and the glass's ε∞, which are VASP's.", "check_against_measurements": {"summary": "This method failed its check, against internal photoemission from one group on 12 channels and photoemission from seven groups on silicon. Between channels, a change in the insulator's conduction edge over the channel's valence edge was 0.68 eV off (root mean square), where 0.5 was allowed and predicting no change gives 0.70. A change of insulator was 0.69 eV off for electrons, against 0.64, and 0.87 for holes, against 0.92. Without silica, both were about twice as far off as predicting no change. Against internal photoemission, the conduction edges of insulators other than silica lay 0.5 eV too low on silicon, on average, and 0.5 eV too high on germanium. Barriers for holes were 0.7 eV too high on average, and Al₂O₃'s and HfO₂'s on silicon 0.9 to 2.3 eV too high. Nine of the alloy channels weren't compared, SiGe among them. The channel's gap, which the barrier for electrons subtracts, is unchecked, as are the density, the permittivity and the bonds.", "properties": {}}, "caveats": ["The potential feels no long-range field, and it sets where the ions near the interface end up, and so the interface's dipole. Melting eight pairs again in r²SCAN moved their mean barriers by up to 0.7 eV, and the standard errors leave that out.", "A stack has a gap if r²SCAN gives it over 0.3 eV at its one k-point. The others are averaged in, and the mean is unsound if they are the majority.", "By our own rule, a cell is partly crystallised if its cations' strongest Bragg peak is over half a perfect crystal's. Glassy ones have 0.15 to 0.4 of it, and some lie between.", "The hybrid's gaps of these glasses can miss those of real films by about 2 eV either way. Silica's is 9.9 eV against a measured 8.9 (Afanas'ev and Stesmans, 2000)."], "this_stack": {"electron_barrier_ev": 1.336, "hole_barrier_ev": 2.259, "r2scan_gap_at_one_k_point_ev": 1.033}, "mean_of_all_stacks": {"electron_barrier_ev": 1.946, "hole_barrier_ev": 1.646, "percent_with_a_gap": 100.0}, "partly_crystallised": false, "strongest_bragg_peak_of_the_cations": 0.254, "mean_atom_of_the_channel_faces": {"bonds_to_insulator_anions": 2.125, "bonds_to_insulator_cations": 0.0, "bonds_along_the_face": 0.0, "share_with_under_four_bonds": 0.062}, "largest_force_left_ev_angstrom": 0.085, "quench_ps": 13.8, "structure_from_learned_potential": {"lattice_angstrom": [[11.782, 0.0, 0.0], [0.0, 11.782, 0.0], [0.0, 0.0, 39.579]], "sites_fractional": [["Ga", 0.0186, 0.0103, 0.3681], ["In", 0.2323, 0.2442, 0.3846], ["Ga", 0.0089, 0.5313, 0.3688], ["In", 0.2407, 0.7331, 0.3707], ["Ga", 0.5141, 0.0231, 0.3773], ["In", 0.7277, 0.2351, 0.3658], ["Ga", 0.5148, 0.5128, 0.3717], ["In", 0.735, 0.7263, 0.3698], ["As", 0.1165, 0.375, 0.3386], ["As", 0.382, 0.1363, 0.3395], ["As", 0.1282, 0.8777, 0.3327], ["As", 0.3886, 0.6244, 0.3345], ["As", 0.6069, 0.3764, 0.3322], ["As", 0.8864, 0.1261, 0.334], ["As", 0.6097, 0.8767, 0.338], ["As", 0.886, 0.636, 0.3308], ["Ga", 0.004, 0.2558, 0.2981], ["In", 0.262, 0.0099, 0.2981], ["Ga", 0.0058, 0.7579, 0.296], ["In", 0.2483, 0.4966, 0.2985], ["Ga", 0.4933, 0.2464, 0.2974], ["In", 0.7469, 0.9956, 0.2985], ["Ga", 0.5005, 0.7532, 0.2978], ["In", 0.7506, 0.4997, 0.297], ["As", 0.1151, 0.125, 0.2605], ["As", 0.385, 0.375, 0.2605], ["As", 0.1151, 0.625, 0.2605], ["As", 0.385, 0.875, 0.2605], ["As", 0.6151, 0.125, 0.2605], ["As", 0.885, 0.375, 0.2605], ["As", 0.6151, 0.625, 0.2605], ["As", 0.885, 0.875, 0.2605], ["Ga", 0.0, 0.0, 0.2233], ["In", 0.25, 0.25, 0.2233], ["Ga", 0.0, 0.5, 0.2233], ["In", 0.25, 0.75, 0.2233], ["Ga", 0.5, 0.0, 0.2233], ["In", 0.75, 0.25, 0.2233], ["Ga", 0.5, 0.5, 0.2233], ["In", 0.75, 0.75, 0.2233], ["As", 0.1151, 0.375, 0.186], ["As", 0.385, 0.125, 0.186], ["As", 0.1151, 0.875, 0.186], ["As", 0.385, 0.625, 0.186], ["As", 0.6151, 0.375, 0.186], ["As", 0.885, 0.125, 0.186], ["As", 0.6151, 0.875, 0.186], ["As", 0.885, 0.625, 0.186], ["Ga", 0.0, 0.25, 0.1488], ["In", 0.25, 0.0, 0.1488], ["Ga", 0.0, 0.75, 0.1488], ["In", 0.25, 0.5, 0.1488], ["Ga", 0.5, 0.25, 0.1488], ["In", 0.75, 0.0, 0.1488], ["Ga", 0.5, 0.75, 0.1488], ["In", 0.75, 0.5, 0.1488], ["As", 0.1151, 0.125, 0.1116], ["As", 0.385, 0.375, 0.1116], ["As", 0.1151, 0.625, 0.1116], ["As", 0.385, 0.875, 0.1116], ["As", 0.6151, 0.125, 0.1116], ["As", 0.885, 0.375, 0.1116], ["As", 0.6151, 0.625, 0.1116], ["As", 0.885, 0.875, 0.1116], ["Ga", 0.9929, 0.0014, 0.0734], ["In", 0.2435, 0.2572, 0.0743], ["Ga", 0.0111, 0.4911, 0.0738], ["In", 0.2532, 0.7406, 0.0723], ["Ga", 0.5027, 0.9998, 0.077], ["In", 0.7525, 0.246, 0.0741], ["Ga", 0.493, 0.5094, 0.0739], ["In", 0.7509, 0.7503, 0.0739], ["As", 0.1237, 0.3717, 0.0311], ["As", 0.3912, 0.1322, 0.041], ["As", 0.1035, 0.8695, 0.0348], ["As", 0.3728, 0.6072, 0.0319], ["As", 0.6195, 0.3841, 0.0388], ["As", 0.8708, 0.1141, 0.0337], ["As", 0.6103, 0.8807, 0.0382], ["As", 0.8927, 0.6176, 0.0398], ["Ga", 0.991, 0.2447, 0.9994], ["In", 0.2807, 0.9717, 0.014], ["Ga", 0.013, 0.7115, 0.9985], ["In", 0.2436, 0.4617, 0.9768], ["Ga", 0.5064, 0.2577, 0.0044], ["In", 0.6978, 0.0217, 0.9945], ["Ga", 0.4791, 0.7654, 0.0049], ["In", 0.7858, 0.4703, 0.0034], ["Ba", 0.5226, 0.4207, 0.5159], ["La", 0.6685, 0.4667, 0.8727], ["Ba", 0.8776, 0.6081, 0.758], ["O", 0.3751, 0.7045, 0.782], ["O", 0.8977, 0.085, 0.8992], ["O", 0.9589, 0.5292, 0.5652], ["O", 0.8926, 0.4295, 0.7187], ["O", 0.0758, 0.6566, 0.7336], ["O", 0.4445, 0.7433, 0.6717], ["O", 0.1713, 0.8383, 0.8222], ["O", 0.0294, 0.1469, 0.965], ["O", 0.9688, 0.2737, 0.532], ["O", 0.2966, 0.7526, 0.4197], ["Ba", 0.9768, 0.5198, 0.9365], ["Ba", 0.2552, 0.256, 0.4769], ["Ba", 0.535, 0.7042, 0.7313], ["Ba", 0.9149, 0.1801, 0.8363], ["O", 0.959, 0.9145, 0.3997], ["O", 0.4663, 0.9524, 0.4156], ["O", 0.421, 0.0268, 0.7917], ["La", 0.036, 0.8008, 0.8672], ["O", 0.3438, 0.2358, 0.8873], ["Ba", 0.9396, 0.1995, 0.7364], ["La", 0.1421, 0.3319, 0.7942], ["Ba", 0.1996, 0.2262, 0.6687], ["O", 0.9284, 0.8006, 0.6457], ["O", 0.6703, 0.9504, 0.4738], ["O", 0.7861, 0.1729, 0.7815], ["Ba", 0.4001, 0.8542, 0.8276], ["O", 0.3387, 0.2765, 0.7778], ["O", 0.9696, 0.4384, 0.6472], ["O", 0.6859, 0.9192, 0.6482], ["O", 0.4782, 0.2338, 0.4847], ["O", 0.8641, 0.9524, 0.8327], ["Ba", 0.7525, 0.584, 0.5531], ["Ba", 0.4674, 0.0274, 0.4794], ["La", 0.2843, 0.0986, 0.7598], ["La", 0.9631, 0.9685, 0.947], ["O", 0.9, 0.1352, 0.4518], ["O", 0.6258, 0.603, 0.3912], ["O", 0.0811, 0.6152, 0.8832], ["Ba", 0.1327, 0.198, 0.9073], ["O", 0.1218, 0.622, 0.9781], ["O", 0.6323, 0.1131, 0.3937], ["O", 0.558, 0.4756, 0.74], ["O", 0.928, 0.7674, 0.9634], ["Ba", 0.2574, 0.4618, 0.8833], ["O", 0.1966, 0.4654, 0.493], ["O", 0.747, 0.3193, 0.4106], ["O", 0.7746, 0.765, 0.4202], ["O", 0.891, 0.3496, 0.98], ["Ba", 0.6577, 0.9975, 0.7808], ["La", 0.1759, 0.6794, 0.7877], ["O", 0.9535, 0.3961, 0.7936], ["O", 0.7667, 0.5658, 0.6173], ["O", 0.7497, 0.9543, 0.9479], ["O", 0.4432, 0.4514, 0.4084], ["O", 0.5871, 0.3641, 0.9189], ["O", 0.3407, 0.5534, 0.94], ["O", 0.9211, 0.8857, 0.47], ["O", 0.8948, 0.3891, 0.4682], ["O", 0.9014, 0.6364, 0.4786], ["La", 0.9653, 0.4988, 0.8438], ["O", 0.6128, 0.9244, 0.7216], ["O", 0.3538, 0.1937, 0.4209], ["O", 0.7517, 0.542, 0.957], ["O", 0.9497, 0.9654, 0.7174], ["O", 0.0963, 0.1314, 0.7822], ["La", 0.7679, 0.7557, 0.8275], ["La", 0.9629, 0.6145, 0.62], ["Ba", 0.2445, 0.9761, 0.4216], ["La", 0.7683, 0.7966, 0.4989], ["O", 0.7234, 0.675, 0.6932], ["O", 0.1483, 0.3374, 0.4236], ["Ba", 0.8365, 0.9312, 0.6053], ["La", 0.7592, 0.5239, 0.4446], ["La", 0.7332, 0.7314, 0.9387], ["O", 0.3447, 0.1243, 0.7035], ["O", 0.7805, 0.805, 0.7681], ["O", 0.7675, 0.5542, 0.8246], ["O", 0.5649, 0.7131, 0.9701], ["O", 0.1281, 0.6347, 0.6549], ["O", 0.8523, 0.3927, 0.8827], ["O", 0.7009, 0.3743, 0.5477], ["O", 0.0945, 0.3228, 0.8514], ["O", 0.9211, 0.5081, 0.4061], ["O", 0.2818, 0.4176, 0.6713], ["Ba", 0.6311, 0.7209, 0.6351], ["O", 0.1081, 0.6322, 0.3896], ["O", 0.9768, 0.6887, 0.8148], ["Ba", 0.9873, 0.924, 0.7827], ["La", 0.0162, 0.4655, 0.509], ["O", 0.1045, 0.1171, 0.3902], ["Ba", 0.7731, 0.2474, 0.4979], ["Ba", 0.026, 0.05, 0.4982], ["O", 0.6395, 0.6532, 0.4851], ["Ba", 0.4903, 0.9671, 0.6763], ["O", 0.1526, 0.3888, 0.9364], ["Ba", 0.5232, 0.7472, 0.4331], ["Ba", 0.7867, 0.2478, 0.9308], ["Ba", 0.249, 0.5285, 0.4335], ["Ba", 0.0901, 0.8153, 0.6873], ["O", 0.2251, 0.0409, 0.4807], ["La", 0.967, 0.738, 0.4318], ["O", 0.6058, 0.6163, 0.9037], ["O", 0.1071, 0.9015, 0.914], ["Ba", 0.4694, 0.192, 0.8358], ["O", 0.6015, 0.1628, 0.9778], ["La", 0.5304, 0.5205, 0.9531], ["La", 0.0738, 0.4789, 0.6967], ["O", 0.6105, 0.1297, 0.8865], ["La", 0.4804, 0.2065, 0.9256], ["La", 0.7962, 0.9898, 0.4297], ["La", 0.7869, 0.8642, 0.7014], ["Ba", 0.2474, 0.7511, 0.9431], ["Ba", 0.4087, 0.3449, 0.7185], ["O", 0.569, 0.3779, 0.8288], ["La", 0.9533, 0.299, 0.42], ["Ba", 0.7498, 0.4685, 0.6768], ["O", 0.1333, 0.3038, 0.722], ["O", 0.4166, 0.3361, 0.9739], ["Ba", 0.3226, 0.5948, 0.6426], ["O", 0.6342, 0.3988, 0.4671], ["O", 0.8318, 0.7855, 0.8868], ["O", 0.6186, 0.8793, 0.8387], ["O", 0.2185, 0.5084, 0.8112], ["La", 0.5379, 0.2867, 0.428], ["Ba", 0.8801, 0.3371, 0.586], ["La", 0.7354, 0.978, 0.8818], ["Ba", 0.7245, 0.3771, 0.7813], ["O", 0.3716, 0.8632, 0.9846], ["O", 0.7778, 0.8071, 0.5586], ["Ba", 0.4343, 0.4964, 0.796]]}, "structure_after_r2scan": {"lattice_angstrom": [[11.782, 0.0, 0.0], [0.0, 11.782, 0.0], [0.0, 0.0, 39.579]], "sites_fractional": [["Ga", 0.0194, 0.0064, 0.3686], ["In", 0.2326, 0.2395, 0.3856], ["Ga", 0.0076, 0.5301, 0.3693], ["In", 0.2381, 0.7308, 0.3717], ["Ga", 0.5154, 0.0181, 0.3776], ["In", 0.7261, 0.2308, 0.3669], ["Ga", 0.5142, 0.5112, 0.3718], ["In", 0.7358, 0.7242, 0.3712], ["As", 0.1162, 0.3729, 0.3394], ["As", 0.3837, 0.1358, 0.3401], ["As", 0.1274, 0.8748, 0.3329], ["As", 0.3885, 0.626, 0.3349], ["As", 0.6065, 0.3729, 0.3328], ["As", 0.8875, 0.1258, 0.3348], ["As", 0.6119, 0.8746, 0.3383], ["As", 0.8852, 0.6352, 0.3313], ["Ga", 0.0043, 0.2558, 0.2984], ["In", 0.2615, 0.0092, 0.2986], ["Ga", 0.0047, 0.7565, 0.2962], ["In", 0.248, 0.496, 0.2992], ["Ga", 0.4927, 0.2452, 0.2975], ["In", 0.7481, 0.9963, 0.2988], ["Ga", 0.5011, 0.7532, 0.2979], ["In", 0.7495, 0.4983, 0.2976], ["As", 0.1151, 0.125, 0.2605], ["As", 0.385, 0.375, 0.2605], ["As", 0.1151, 0.625, 0.2605], ["As", 0.385, 0.875, 0.2605], ["As", 0.6151, 0.125, 0.2605], ["As", 0.885, 0.375, 0.2605], ["As", 0.6151, 0.625, 0.2605], ["As", 0.885, 0.875, 0.2605], ["Ga", 0.0, 0.0, 0.2233], ["In", 0.25, 0.25, 0.2233], ["Ga", 0.0, 0.5, 0.2233], ["In", 0.25, 0.75, 0.2233], ["Ga", 0.5, 0.0, 0.2233], ["In", 0.75, 0.25, 0.2233], ["Ga", 0.5, 0.5, 0.2233], ["In", 0.75, 0.75, 0.2233], ["As", 0.1151, 0.375, 0.186], ["As", 0.385, 0.125, 0.186], ["As", 0.1151, 0.875, 0.186], ["As", 0.385, 0.625, 0.186], ["As", 0.6151, 0.375, 0.186], ["As", 0.885, 0.125, 0.186], ["As", 0.6151, 0.875, 0.186], ["As", 0.885, 0.625, 0.186], ["Ga", 0.0, 0.25, 0.1488], ["In", 0.25, 0.0, 0.1488], ["Ga", 0.0, 0.75, 0.1488], ["In", 0.25, 0.5, 0.1488], ["Ga", 0.5, 0.25, 0.1488], ["In", 0.75, 0.0, 0.1488], ["Ga", 0.5, 0.75, 0.1488], ["In", 0.75, 0.5, 0.1488], ["As", 0.1151, 0.125, 0.1116], ["As", 0.385, 0.375, 0.1116], ["As", 0.1151, 0.625, 0.1116], ["As", 0.385, 0.875, 0.1116], ["As", 0.6151, 0.125, 0.1116], ["As", 0.885, 0.375, 0.1116], ["As", 0.6151, 0.625, 0.1116], ["As", 0.885, 0.875, 0.1116], ["Ga", 0.9921, 0.0021, 0.0735], ["In", 0.2435, 0.2568, 0.074], ["Ga", 0.0102, 0.4915, 0.0736], ["In", 0.2533, 0.7407, 0.0727], ["Ga", 0.5019, 0.0004, 0.0765], ["In", 0.7525, 0.2461, 0.0742], ["Ga", 0.4929, 0.509, 0.0737], ["In", 0.7501, 0.7507, 0.0738], ["As", 0.1229, 0.3744, 0.0314], ["As", 0.3911, 0.1318, 0.0406], ["As", 0.1034, 0.8689, 0.0363], ["As", 0.3712, 0.6071, 0.0324], ["As", 0.6203, 0.3848, 0.0396], ["As", 0.8702, 0.1136, 0.034], ["As", 0.6106, 0.8818, 0.0382], ["As", 0.8915, 0.618, 0.0399], ["Ga", 0.9917, 0.2444, 0.9999], ["In", 0.2766, 0.9736, 0.0132], ["Ga", 0.0142, 0.7146, 0.9994], ["In", 0.2432, 0.4658, 0.9775], ["Ga", 0.507, 0.2592, 0.005], ["In", 0.6964, 0.0243, 0.9944], ["Ga", 0.4774, 0.7666, 0.0054], ["In", 0.7859, 0.4694, 0.0033], ["Ba", 0.5187, 0.4231, 0.5148], ["La", 0.6656, 0.4763, 0.8719], ["Ba", 0.874, 0.6126, 0.758], ["O", 0.3764, 0.7042, 0.7821], ["O", 0.8956, 0.0927, 0.9], ["O", 0.9543, 0.5205, 0.5651], ["O", 0.8894, 0.4339, 0.7194], ["O", 0.0728, 0.6618, 0.7332], ["O", 0.4445, 0.7403, 0.6683], ["O", 0.1758, 0.8397, 0.8224], ["O", 0.0377, 0.1436, 0.9673], ["O", 0.9645, 0.2639, 0.5335], ["O", 0.2893, 0.7498, 0.4214], ["Ba", 0.9775, 0.5237, 0.937], ["Ba", 0.2555, 0.2512, 0.478], ["Ba", 0.5313, 0.7018, 0.7292], ["Ba", 0.9178, 0.1778, 0.8361], ["O", 0.9619, 0.9099, 0.4007], ["O", 0.4663, 0.9448, 0.4154], ["O", 0.4197, 0.0273, 0.7927], ["La", 0.0357, 0.8062, 0.8667], ["O", 0.3399, 0.2365, 0.8877], ["Ba", 0.938, 0.204, 0.7372], ["La", 0.1404, 0.3325, 0.7944], ["Ba", 0.1908, 0.2243, 0.6693], ["O", 0.9234, 0.7975, 0.6435], ["O", 0.6761, 0.958, 0.4756], ["O", 0.7841, 0.1723, 0.782], ["Ba", 0.4024, 0.8535, 0.8281], ["O", 0.3373, 0.274, 0.7772], ["O", 0.9647, 0.4358, 0.648], ["O", 0.6865, 0.9261, 0.6476], ["O", 0.4773, 0.2348, 0.4854], ["O", 0.8747, 0.9485, 0.834], ["Ba", 0.7505, 0.5806, 0.5509], ["Ba", 0.4707, 0.0278, 0.4775], ["La", 0.282, 0.0956, 0.7606], ["La", 0.9608, 0.9718, 0.9469], ["O", 0.9011, 0.1332, 0.4518], ["O", 0.6265, 0.5999, 0.3918], ["O", 0.0813, 0.6198, 0.8834], ["Ba", 0.1297, 0.2005, 0.9085], ["O", 0.1224, 0.6257, 0.9789], ["O", 0.6318, 0.1091, 0.3951], ["O", 0.5594, 0.4711, 0.7379], ["O", 0.9279, 0.7713, 0.9648], ["Ba", 0.255, 0.4616, 0.8834], ["O", 0.1972, 0.4607, 0.4953], ["O", 0.7468, 0.3157, 0.4116], ["O", 0.7742, 0.7623, 0.4219], ["O", 0.8916, 0.3488, 0.9806], ["Ba", 0.6518, 0.9991, 0.7796], ["La", 0.175, 0.6818, 0.788], ["O", 0.9512, 0.3927, 0.7939], ["O", 0.7623, 0.5594, 0.6166], ["O", 0.7484, 0.9542, 0.9482], ["O", 0.4409, 0.4526, 0.4089], ["O", 0.5835, 0.3697, 0.9176], ["O", 0.3378, 0.5561, 0.9402], ["O", 0.9204, 0.883, 0.4714], ["O", 0.8933, 0.3855, 0.4691], ["O", 0.8966, 0.6331, 0.4806], ["La", 0.9638, 0.5005, 0.8437], ["O", 0.6045, 0.9206, 0.7203], ["O", 0.3548, 0.188, 0.4221], ["O", 0.7497, 0.5409, 0.9572], ["O", 0.9506, 0.9712, 0.7149], ["O", 0.0941, 0.1323, 0.7832], ["La", 0.7701, 0.7627, 0.8273], ["La", 0.9563, 0.6084, 0.6195], ["Ba", 0.243, 0.9713, 0.423], ["La", 0.7635, 0.7966, 0.4987], ["O", 0.7239, 0.6783, 0.6931], ["O", 0.1487, 0.332, 0.4249], ["Ba", 0.8359, 0.9315, 0.6034], ["La", 0.7595, 0.5225, 0.4449], ["La", 0.7343, 0.7343, 0.94], ["O", 0.3372, 0.1185, 0.7024], ["O", 0.7844, 0.8151, 0.7671], ["O", 0.7651, 0.5601, 0.8234], ["O", 0.5663, 0.7149, 0.9714], ["O", 0.1255, 0.632, 0.6543], ["O", 0.8481, 0.4037, 0.883], ["O", 0.6968, 0.3722, 0.5479], ["O", 0.0921, 0.3283, 0.8521], ["O", 0.9222, 0.5066, 0.4072], ["O", 0.283, 0.4121, 0.6701], ["Ba", 0.6366, 0.7228, 0.6337], ["O", 0.1074, 0.6289, 0.3904], ["O", 0.9782, 0.6921, 0.8145], ["Ba", 0.9859, 0.924, 0.7808], ["La", 0.0137, 0.4576, 0.51], ["O", 0.1073, 0.1111, 0.391], ["Ba", 0.7675, 0.2427, 0.497], ["Ba", 0.0237, 0.0498, 0.4985], ["O", 0.6327, 0.6549, 0.4866], ["Ba", 0.4848, 0.9636, 0.6744], ["O", 0.151, 0.3913, 0.9376], ["Ba", 0.5156, 0.7382, 0.4324], ["Ba", 0.7809, 0.2566, 0.9303], ["Ba", 0.2455, 0.524, 0.4343], ["Ba", 0.0859, 0.8151, 0.6858], ["O", 0.2268, 0.0372, 0.4832], ["La", 0.9687, 0.7356, 0.4331], ["O", 0.6009, 0.6227, 0.9039], ["O", 0.1049, 0.9058, 0.9141], ["Ba", 0.4694, 0.1926, 0.8369], ["O", 0.6016, 0.166, 0.9781], ["La", 0.5281, 0.5249, 0.9527], ["La", 0.0702, 0.4813, 0.6965], ["O", 0.6066, 0.1292, 0.8885], ["La", 0.4774, 0.2137, 0.9264], ["La", 0.798, 0.9874, 0.4297], ["La", 0.7834, 0.8689, 0.7005], ["Ba", 0.2451, 0.753, 0.942], ["Ba", 0.4085, 0.3376, 0.7176], ["O", 0.5655, 0.3812, 0.829], ["La", 0.9531, 0.2969, 0.4203], ["Ba", 0.7443, 0.4697, 0.6785], ["O", 0.1308, 0.3073, 0.722], ["O", 0.4169, 0.3392, 0.975], ["Ba", 0.3185, 0.5897, 0.6409], ["O", 0.633, 0.3984, 0.4674], ["O", 0.8281, 0.7889, 0.8877], ["O", 0.6223, 0.8875, 0.8382], ["O", 0.2183, 0.5093, 0.8104], ["La", 0.5349, 0.2872, 0.428], ["Ba", 0.8701, 0.3337, 0.5862], ["La", 0.7356, 0.9817, 0.8828], ["Ba", 0.7232, 0.3785, 0.7819], ["O", 0.3684, 0.8614, 0.9851], ["O", 0.7688, 0.8045, 0.5604], ["Ba", 0.4321, 0.494, 0.7942]]}, "definitions": "The barrier for holes is the channel's valence edge less the insulator's, and that for electrons is the insulator's conduction edge less the channel's. By our own rule, the glass's valence edge passes over one filled level for every 20 anions, which in oxides usually puts it 0.2 to 0.7 eV under the highest, and with nitrogen can put it further. Its conduction edge passes over up to as many empty levels that are spread over fewer than ten atoms.", "run_times": ["r²SCAN and HSE06 on the channel's crystal in our DFT code (8 atoms): 279 s on 16 vCPUs (AMD EPYC).", "melt, quench and vibrations of the glass with PET-MAD, 6 runs (88 atoms): 822 to 1,468 s each on 4 vCPUs (AMD EPYC, Intel Xeon).", "r²SCAN relaxation of the glass in our DFT code, 6 runs (88 atoms): 167 to 626 s each on 16 vCPUs (AMD EPYC, Intel Xeon).", "levels of the glass in our DFT code, once with HSE06 and twice with dielectric-dependent PBE0, 6 runs (88 atoms): 311 to 459 s each on 16 vCPUs (AMD EPYC, Intel Xeon).", "melt and quench of the insulator on the channel with PET-MAD, 10 runs (221 atoms): 669 to 2,112 s each on 16 vCPUs (AMD EPYC, Intel Xeon).", "r²SCAN relaxation of the stack in our DFT code, 10 runs (221 atoms): 348 to 689 s each on 16 vCPUs (AMD EPYC, Intel Xeon)."]}